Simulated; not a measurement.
{"formula": "MnCoNiGa", "space_group": "F-43m", "property": "orbital make-up of the electronic states", "method": {"name": "r²SCAN, with Löwdin's projections of the states", "program": "our DFT code", "known_error": "In our tests on 61 crystals, our DFT code and VASP agreed within 0.05 eV on a centre and 1 point on a share nine times in ten, but another choice of orbitals often changes a share by 10 to 60% of itself, and typically moves a centre by 0.1 eV, or by 0.3 for an early metal's d and 0.7 for a metal's p."}, "notes": ["Our DFT code projects the states on free atoms' orbitals, made orthogonal by Löwdin's method, and our own script averages over energy, so counts and shares are approximate.", "A shell's centre is the mean energy of the middle 80% of its filled states, over all its element's atoms, and its marks are the means around their 10% and 90% points. Its count includes its share of the bonds, so a formally empty shell has one too.", "Energies are from the Fermi level, and states are counted down to −12 eV, or −17 for Ga 4s and Ga 4p. A shell may have gaps between its marks, so its centre is a mean and needn't be a level. Weight in a distant band can pull a mark far out, and the centre too.", "Densities of states are of both spins, and are converged to about 5%, except beside narrow peaks and in dips. Those at the Fermi level are averaged over about 0.1 eV, so beside a steep edge they take in its tail.", "The rest of the states lies in shells that aren't named, such as most elements' outer s, or in no orbital, as between the atoms. Most metals' empty p shells aren't projected on, so their neighbours' counts and shares take in part of that weight.", "The remaining notes are on the crystal's structure and ground state.", "r²SCAN can give a metal moments that are too large, or that the real one lacks, and can choose the wrong order."], "values": {"filled_shells": {"Mn 3d": {"electrons_per_atom": 5.7, "centre_eV": -2.49, "lower_mark_eV": -4.5, "upper_mark_eV": -0.9}, "Co 3d": {"electrons_per_atom": 7.9, "centre_eV": -2.01, "lower_mark_eV": -4.0, "upper_mark_eV": -0.8}, "Ni 3d": {"electrons_per_atom": 8.8, "centre_eV": -2.34, "lower_mark_eV": -3.9, "upper_mark_eV": -1.2}, "Ga 4s": {"electrons_per_atom": 1.3, "centre_eV": -7.67, "lower_mark_eV": -9.5, "upper_mark_eV": -3.4}, "Ga 4p": {"electrons_per_atom": 2.8, "centre_eV": -3.88, "lower_mark_eV": -6.5, "upper_mark_eV": -1.1}}, "states_at_the_fermi_level_per_eV_per_atom": 0.24, "mean_states_per_eV_per_atom_in_ranges_from_the_fermi_level": {"−1.5 to 0 eV": 1.07, "−0.3 to 0 eV": 0.29, "0 to 0.3 eV": 0.21, "0 to 1.5 eV": 0.44}, "shares_at_the_fermi_level_percent": {"Mn 3d": 27, "Co 3d": 23, "Ga 4p": 19, "Ni 3d": 15, "Ga 4s": 3, "the rest": 13}, "states_at_the_fermi_level_per_eV_per_atom_of_its_element": {"Mn 3d": 0.26, "Co 3d": 0.22, "Ni 3d": 0.14, "Ga 4s": 0.032, "Ga 4p": 0.19}}, "structure": {"cell": {"a": 5.739}, "sites": [["Mn", "4a", 0, 0, 0], ["Co", "4c", 0.25, 0.25, 0.25], ["Ni", "4d", 0.75, 0.75, 0.75], ["Ga", "4b", 0.5, 0.5, 0.5]], "relaxed_in": "r²SCAN", "starting_structure": "a calculated one from the Open Quantum Materials Database"}, "ground_state": {"method": "r²SCAN", "program": "our DFT code", "energy_above_hull_meV_per_atom": 0, "magnetic_order": "ferromagnetic"}, "notes_on_the_results": {"notes": ["Within 1.5 eV of the Fermi level the density of states, per eV and atom and averaged over about 0.1 eV, is highest (2.31) at the lower end of that range. Within 1.5 eV of the Fermi level it is lowest (0.17) at +0.50 eV."]}, "run_times": {"this_property": ["Our DFT code, r²SCAN single point with density of states (4 atoms, 11×11×11 k-mesh, 20×20×20 k-mesh for the density of states, spin-polarised): 49 s on 4 vCPUs (AMD EPYC)."]}}